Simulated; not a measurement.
{"formula": "CsOsOBr4", "space_group": "C2/m", "property": "magnetic ground state among collinear orders", "method": {"name": "r²SCAN+rVV10", "program": "dft", "known_error": "On insulators without a U in our tests, it told rightly whether a magnet has a net moment or is an antiferromagnet in 124 of 135, missed measured ordered moments by 0.4 μB on average, and gave an order to 9 of 22 that really have none. Its competing phases and elements may have used any of our builds. Put on one zero, their energies agreed within 0.13 meV per atom in nine of ten, but about one magnetic run in fifty ended in another state."}, "notes": ["The moments are spins alone, and a site's is that within a sphere whose radius is about 0.4 of its atom's shortest bond. That holds only a third to three quarters of a 4d or 5d ion's spin.", "A label such as Br2 counts that element's sites, in the structure's order.", "Without a U, the gap in r²SCAN+rVV10 of a compound with moments on an open d shell can be several times too narrow."], "caution": "Some of these results are doubtful; see the notes after them.", "structure": {"cell": {"a": 12.886, "b": 3.769, "c": 8.432, "beta": 110.66}, "sites": [["Cs", "2a", 0, 0, 0], ["Os", "2d", 0, 0.5, 0.5], ["O", "2c", 0, 0, 0.5], ["Br", "4i", 0.346, 0, 0.2145], ["Br", "4i", 0.3593, 0, 0.6379]], "relaxed_in": "r²SCAN+rVV10", "starting_structure": "a calculated one from the Open Quantum Materials Database"}, "values": {"magnetic_order": "antiferromagnetic", "kind_of_order_is_decided_in_this_method": true, "net_moment_μB_per_formula_unit": 0.0, "site_moments_μB": {"Os": [0.9, -0.9], "Br2": [0.06, -0.06]}, "list_of_orders": [{"order": "the ground state's order (spins opposed in all of the Os–Os pairs at 3.77 Å, half at 6.71 Å and none at 8.43 Å)", "energy_meV_per_magnetic_atom": -70}, {"order": "spins opposed in all of the Os–Os pairs at 3.77 Å, half at 6.71 Å and all at 8.43 Å", "energy_meV_per_magnetic_atom": -68}, {"order": "spins opposed in none of the Os–Os pairs at 3.77 Å, all at 6.71 Å and none at 8.43 Å (0.3 μB on Os)", "energy_meV_per_magnetic_atom": -0.2}, {"order": "parallel spins (0.3 μB on Os)", "energy_meV_per_magnetic_atom": 0}]}, "ground_state": {"method": "r²SCAN+rVV10", "program": "dft", "energy_above_hull_meV_per_atom": 53}, "notes_on_the_results": {"notes": ["By their coarse meshes of k-points, the list's energies can be several meV off.", "The crystal's strongest bonds, judged by their lengths, formed layers before its relaxation, and now form a three-dimensional network.", "Spins are opposed in all of the Os–Os pairs at 3.77 Å. The spins form alternating (110) layers, 3.6 Å apart. The pairs that O bridges at over 140° are Os–O–Os at 3.77 Å (180°), all opposed.", "This is the lowest state found from 19 collinear starts. The list's distances and energies, per Os, are from rougher runs with fewer k-points, on one structure close to the final one. With the two compared states relaxed and with the full k-points, this state lies 29 meV per Os below parallel spins. The list leaves out further states, from +1.2 up.", "Its bands and formation energy have no values with spin–orbit coupling, since the run with it ended with other moments than the run without, which may or may not be the coupling's doing.", "The sizes of their spin moments in μB with the coupling, and in brackets without it, are: Os 0.00 (0.90).", "The ground state leaves out spin–orbit coupling, which is strong on Os, and can change or remove the moments, and with them the order and any gap."]}}